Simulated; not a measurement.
{"formula": "La2Mo3O12", "space_group": "C2/c", "property": "phonon spectrum", "method": {"name": "harmonic phonons by finite displacements in r²SCAN", "program": "The DFT code for the forces and phonopy 4.13 for the interpolation, with our own scripts for the force constants and sums", "known_error": "In our tests of r²SCAN on insulators without moments, the highest optical frequency at Γ, without any longitudinal shift, was typically 1.3% from the measured one (91 crystals) and the entropy at 298 K 1.2% (62), with nine in ten within about 6 and 4%, but one soft polar mode was 30% too low."}, "notes": ["The force constants are from frozen waves at 6 distinct wavevectors, on a superlattice that is at least 14 Å across.", "The LO–TO splitting is from Born charges and ε∞ found by perturbation theory with r²SCAN.", "The optical frequencies at Γ are without the shift of the longitudinal modes.", "The sums over the modes are given whether or not the crystal survives to each temperature, and leave out anharmonicity and thermal expansion.", "An instability between the calculated wavevectors could be missed, as could a weak one to a uniform strain.", "The Debye temperature is that of a Debye spectrum with the same mean frequency, and can lie far from the usual one, which rests on the sound waves.", "The dispersion's lines are in the reciprocal axes of the conventional cell, and run from Γ up to the wave that doubles the primitive cell. A point with * is interpolated, which is least sure for the lowest branches, and can make a real mode imaginary. At ζ = 0 the longitudinal modes have their shift for that direction. Only the lowest and the highest modes are listed, and … stands for the rest.", "Wavevectors q are in the reciprocal axes of the conventional cell. After ≡ comes the shortest equivalent one.", "The remaining notes are on the crystal's structure and ground state.", "In a wide-gap oxide of Ti, V, Nb, Ta, Mo or W, the gap in r²SCAN is typically 0 to 15% below the measured edge of absorption, by our tests."], "values": {"has_imaginary_modes": false, "highest_frequency_cm-1": 952, "optical_frequencies_at_gamma_cm-1": [47, 52, 55, 55, 75, 88, 92, 94, 94, 97, 103, 104, 108, 108, 112, 114, 116, 124, 129, 131, 134, 135, 138, 140, 152, 152, 153, 154, 164, 174, 186, 190, 190, 194, 207, 209, 210, 210, 216, 233, 234, 234, 246, 248, 250, 259, 289, 289, 289, 299, 306, 308, 313, 318, 320, 328, 331, 338, 347, 350, 357, 364, 364, 368, 371, 374, 379, 382, 388, 390, 398, 406, 412, 414, 421, 721, 722, 733, 741, 741, 762, 770, 782, 810, 811, 811, 821, 825, 838, 840, 863, 889, 904, 911, 917, 919, 919, 929, 930], "highest_longitudinal_frequency_at_gamma_cm-1": 952, "frequencies_at_zone_boundary_cm-1": {"q = (0, 0, 1/2)": [30, 30, 34, 34, 54, 54, 65, 65, 85, 85, 93, 93, 95, 95, 105, 105, 108, 108, 124, 124, 125, 125, 133, 133, 144, 144, 152, 152, 159, 159, 164, 164, 175, 175, 194, 194, 202, 202, 209, 209, 215, 215, 233, 233, 242, 242, 247, 247, 270, 270, 293, 293, 304, 304, 312, 312, 327, 327, 329, 329, 342, 342, 358, 358, 364, 364, 372, 372, 378, 378, 389, 389, 392, 392, 408, 408, 417, 417, 722, 722, 739, 739, 758, 758, 778, 778, 807, 807, 830, 830, 837, 837, 870, 870, 910, 910, 917, 917, 924, 924, 930, 930], "q = (1/2, 1/2, 0)": [41, 51, 57, 62, 66, 69, 74, 79, 86, 87, 87, 92, 96, 97, 100, 105, 113, 114, 118, 118, 122, 125, 128, 133, 137, 141, 146, 149, 151, 161, 175, 176, 180, 183, 186, 190, 197, 198, 206, 208, 217, 218, 219, 222, 234, 242, 243, 258, 280, 284, 285, 295, 303, 310, 315, 327, 330, 334, 334, 337, 340, 344, 350, 359, 359, 368, 369, 376, 380, 382, 384, 389, 390, 399, 402, 405, 406, 413, 716, 722, 729, 746, 750, 778, 787, 792, 804, 805, 808, 819, 828, 829, 874, 879, 894, 897, 910, 919, 922, 937, 940, 944], "q = (1/2, 1/2, 1/2)": [45, 51, 55, 68, 68, 72, 73, 76, 82, 86, 90, 91, 94, 96, 101, 104, 110, 114, 114, 116, 121, 130, 131, 136, 137, 144, 145, 145, 159, 160, 172, 177, 180, 184, 185, 190, 191, 196, 205, 206, 216, 221, 224, 228, 235, 238, 239, 257, 281, 282, 286, 296, 303, 314, 315, 323, 324, 331, 332, 342, 343, 349, 353, 360, 362, 367, 368, 379, 382, 383, 387, 388, 390, 392, 400, 403, 406, 413, 716, 717, 737, 744, 750, 784, 784, 794, 802, 806, 809, 817, 820, 828, 866, 885, 896, 896, 910, 918, 925, 937, 940, 944], "q = (1, 0, 0) ≡ (0, 1, 0)": [48, 56, 59, 60, 61, 63, 72, 77, 78, 79, 84, 88, 96, 99, 104, 107, 108, 108, 110, 112, 114, 124, 127, 131, 146, 146, 148, 149, 150, 156, 164, 168, 171, 183, 184, 189, 194, 199, 204, 205, 209, 211, 214, 218, 226, 228, 228, 245, 288, 293, 299, 302, 309, 312, 323, 327, 330, 332, 336, 342, 344, 357, 359, 364, 367, 367, 368, 372, 373, 376, 385, 392, 396, 396, 397, 403, 408, 409, 713, 729, 732, 748, 752, 765, 779, 804, 809, 814, 826, 828, 830, 846, 846, 876, 888, 891, 917, 918, 918, 923, 943, 948], "q = (1, 0, 1/2) ≡ (0, 1, 1/2)": [54, 54, 61, 61, 64, 64, 67, 67, 81, 81, 86, 86, 97, 97, 106, 106, 109, 109, 111, 111, 121, 121, 129, 129, 141, 141, 146, 146, 152, 152, 172, 172, 180, 180, 192, 192, 193, 193, 199, 199, 209, 209, 221, 221, 224, 224, 240, 240, 293, 293, 301, 301, 316, 316, 318, 318, 323, 323, 345, 345, 354, 354, 363, 363, 364, 364, 372, 372, 377, 377, 384, 384, 396, 396, 398, 398, 410, 410, 717, 717, 748, 748, 753, 753, 788, 788, 817, 817, 821, 821, 840, 840, 863, 863, 889, 889, 918, 918, 922, 922, 945, 945]}, "dispersion_cm-1": {"(ζ, 0, 0)": {"ζ = 0": [0, 0, 0, 47, 52, 55, 55, 75, 88, 92, 94, 94, 97, 103, 104, 108, 108, "…", 917, 919, 929, 930, 942], "ζ = 1/2*": [42, 48, 55, 56, 66, 69, 80, 80, 85, 86, 88, 93, 93, 95, 98, "…", 913, 929, 931, 939, 946], "ζ = 1": [48, 56, 59, 60, 61, 63, 72, 77, 78, 79, 84, 88, 96, 99, 104, "…", 918, 918, 923, 943, 948]}, "(0, ζ, 0)": {"ζ = 0": [0, 0, 0, 47, 52, 55, 55, 75, 88, 92, 94, 94, 97, 103, 105, 108, 108, "…", 911, 919, 919, 919, 929, 952], "ζ = 1/2*": [30, 32, 50, 54, 60, 63, 65, 75, 77, 80, 90, 94, 96, 98, 104, "…", 916, 918, 923, 937, 950], "ζ = 1": [48, 56, 59, 60, 61, 63, 72, 77, 78, 79, 84, 88, 96, 99, 104, "…", 918, 918, 923, 943, 948]}, "(0, 0, ζ)": {"ζ = 0": [0, 0, 0, 47, 52, 55, 55, 75, 89, 92, 94, 94, 97, 104, 104, 108, 108, 112, 114, "…", 917, 919, 927, 929, 930], "ζ = 1/4*": [16, 18, 35, 42, 48, 53, 56, 77, 88, 88, 92, 94, 97, 98, 105, "…", 917, 921, 927, 930, 930], "ζ = 1/2": [30, 30, 35, 35, 54, 54, 65, 65, 85, 85, 93, 93, 95, 95, 105, 105, 108, 108, 124, 124, 125, 125, 133, 133, 144, 144, 152, 152, 159, 159, "…", 870, 870, 910, 910, 917, 917, 924, 924, 930, 930]}}, "density_of_states": {"bin_width_cm-1": 50, "percent_of_modes": [2, 12, 14, 10, 9, 4, 10, 12, 4, 0, 0, 0, 0, 0, 4, 4, 6, 3, 6, 0]}, "mean_frequency_cm-1": 367, "mean_frequency_by_element_cm-1": {"La": 127, "Mo": 284, "O": 427}, "debye_temperature_of_the_mean_frequency_K": 703, "widest_gap_cm-1": 291, "branch_groups": [{"branches": 78, "range_cm-1": [0, 422], "kinetic_energy_percent": {"O": 66, "Mo": 18, "La": 15}}, {"branches": 24, "range_cm-1": [713, 952], "kinetic_energy_percent": {"O": 84, "Mo": 16}}], "zero_point_energy_meV_per_atom": 68.2, "vibrational_free_energy_meV_per_atom": {"50 K": 68, "100 K": 65, "200 K": 54, "298 K": 34, "600 K": -62, "1000 K": -243}, "vibrational_entropy_J_per_K_mol_atoms": {"50 K": 2.3, "100 K": 7.0, "200 K": 15.7, "298 K": 22.6, "600 K": 37.3, "1000 K": 49.3}, "isochoric_heat_capacity_J_per_K_mol_atoms": {"50 K": 4.3, "100 K": 9.6, "200 K": 15.6, "298 K": 18.8, "600 K": 22.8, "1000 K": 24.1}, "isochoric_specific_heat_at_298_K_J_per_g_K": 0.422, "mean_on_site_force_constant_N_per_m": {"La": 165, "Mo": 916, "O": 243}, "rms_displacement_along_one_axis_at_298_K_Å": {"La": 0.084, "Mo": 0.093, "O": 0.117}, "rms_displacement_along_one_axis_at_0_K_Å": {"La": 0.035, "Mo": 0.038, "O": 0.064}, "rms_displacement_by_axis_at_298_K_Å": {"La": {"a": 0.082, "b": 0.085, "c": 0.085}, "Mo": {"a": 0.088, "b": 0.107, "c": 0.084}, "O": {"a": 0.116, "b": 0.121, "c": 0.116}}}, "measured": ["Measured: heat capacity 86 cal/(mol K) (single crystal, 273 to 307 K, constant value given for the temperature range).", "Measured: heat capacity 86.4 cal/(mol K) (single crystal, 273 to 297 K, mean over range).", "Measured: standard entropy 390 J/(mol K) (monoclinic)."], "structure": {"cell": {"a": 7.594, "b": 11.909, "c": 12.035, "beta": 108.26}, "sites": [["La", "8f", 0.1706, 0.1236, 0.0908], ["Mo", "4e", 0, 0.8751, 0.25], ["Mo", "8f", 0.1656, 0.3708, 0.5746], ["O", "8f", 0.0169, 0.447, 0.9007], ["O", "8f", 0.0621, 0.2748, 0.4616], ["O", "8f", 0.1203, 0.2036, 0.8797], ["O", "8f", 0.157, 0.0442, 0.4576], ["O", "8f", 0.1622, 0.0385, 0.7168], ["O", "8f", 0.232, 0.1978, 0.291]], "relaxed_in": "r²SCAN", "starting_structure": "a calculated one from the Materials Project"}, "ground_state": {"method": "r²SCAN", "program": "dft", "energy_above_hull_meV_per_atom": 0, "magnetic_order": "none"}, "notes_on_the_results": {"notes": ["The zone's boundary is listed only where a wave doubles the cell. The softest mode there has 39% of its kinetic energy on La, 37% on Mo and 24% on O, and moves the atoms mostly along a."]}, "run_times": {"this_property": ["r²SCAN single point (34 atoms, 24 k-points): 38 s on 4 vCPUs (AMD EPYC).", "r²SCAN single point, 232 runs: from 11 s (34 atoms, 24 k-points) to 77 s (68 atoms, 12 k-points) on 16 vCPUs, summing to 1.7 h.", "r²SCAN DFPT permittivity and Born charges with their ground state (34 atoms, 18 k-points, further k-points of its own for the field's response): 98 s on 4 vCPUs (Intel Xeon 6975P-C).", "phonopy, phonon spectrum and thermal properties from given force constants (34 atoms): 11 s on 4 vCPUs (AMD EPYC).", "phonopy, phonon density of states from given force constants (34 atoms): 5 s on 4 vCPUs (AMD EPYC).", "phonopy, phonon dispersion from given force constants (34 atoms): 2 s on 4 vCPUs (AMD EPYC).", "Together these used 27 vCPU-hours."]}}